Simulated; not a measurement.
{"formula": "AlTi4N3", "space_group": "P6_3/mmc", "property": "pair of antisites", "of": {"defect": "Al and Ti on each other's sites", "charge": 0}, "method": {"name": "r²SCAN supercell, relaxed in a fixed cell", "program": "dft", "known_error": "It wasn't checked against measurement; in seven tests a larger cell changed it by up to 0.34 eV, and may change it by more where the two atoms aren't neighbours or leave their sites."}, "notes": ["Two nearby atoms of unlike elements, from among Al and Ti, were exchanged in a supercell of 144 atoms that repeats every 8.9 Å, and all atoms were relaxed in the fixed cell.", "An element's sites are numbered in the order in which the structure lists them."], "caution": "The crystal's structure or ground state is in some doubt; see the notes after the results.", "values": {"energy_to_exchange_two_nearby_atoms_eV": 2.96}, "structure": {"cell": {"a": 2.98, "c": 23.405}, "sites": [["Al", "2c", "1/3", "2/3", 0.25], ["Ti", "4e", 0, 0, 0.1544], ["Ti", "4f", "1/3", "2/3", 0.0539], ["N", "2a", 0, 0, 0], ["N", "4f", "1/3", "2/3", 0.6052]], "relaxed_in": "r²SCAN", "starting_structure": "a measured one from the Crystallography Open Database"}, "ground_state": {"method": "r²SCAN", "program": "dft", "energy_above_hull_meV_per_atom": 0, "magnetic_order": "none"}, "notes_on_the_results": {"notes": ["The cheapest pair is Al–Ti1 (2.82 Å), whose exchange takes 2.96 eV.", "The mean distance to the atoms that were nearest to each site goes from 2.90 to 2.89 Å with Ti on Al's site and from 2.07 to 2.06 Å with Al on Ti1's site.", "The exchanged atoms' moments: Ti +0.4 μB, against +0.0 on its own site. Each is counted in a sphere whose size follows the atom's shortest bond, so part of a change can come from that. It has a moment of 0.71 μB.", "A learned potential (PET-OMat) gave DFT its first guesses, and found no other low minimum by pushing the atoms around this pair, leaving aside any in which it goes back. Also relaxed: Al–Ti2 (4.59 Å), at the same energy.", "The remaining notes are on the crystal's structure and ground state.", "The ground state's bands, in r²SCAN, touch or overlap only slightly, and that functional can close a real gap."]}, "run_times": {"this_property": ["Choice of a supercell: 1 s on 16 vCPUs (Intel Xeon).", "The learned potential PET-OMat, relaxations of a supercell with an antisite pair (144 atoms, 2 defect positions): 29 s on 16 vCPUs (Intel Xeon).", "r²SCAN relaxation in a fixed cell, 5 runs (144 atoms, 18 k-points): from 14 min (4 steps) to 73 min (spin-polarised, 4 steps) on 16 vCPUs, summing to 3.6 h.", "r²SCAN single point, 3 runs: from 5 s (16 atoms, 1,323 k-points) to 29 min (144 atoms, 18 k-points, spin-polarised) on 16 vCPUs, summing to 34 min.", "r²SCAN single point (16 atoms, 162 k-points): 13 s on 4 vCPUs (Intel Xeon).", "r²SCAN single point, 2 runs (144 atoms, 147 k-points, spin-polarised): 23 to 93 min each on 32 vCPUs.", "Together these used 128 vCPU-hours.", "Its runs, timed or not, include those on the perfect crystal."]}}